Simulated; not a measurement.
{"formula": "CoSO4", "space_group": "Pnma", "property": "magnetic ordering temperature, exchange couplings and magnons", "method": {"name": "r²SCAN+U (U = 2.3 eV on Co) fit to collinear orders' energies, with a classical Monte Carlo", "program": "The DFT code and UppASD 6.0.2", "known_error": "On oxides and fluorides with a U it was mostly too low, and came within a quarter of the measured ordering temperature for 7 of 9 in our first test but only 1 of 11 in a second, where it gave 0.1 to 2 times the measured one, and it was far too high for a ferromagnetic iodide."}, "notes": ["The couplings are from the energies of collinear orders, with the relaxed crystal held. 15 runs were made, in cells of up to 48 atoms. The k-meshes have 18 to 36 points.", "The magnons are from linear spin-wave theory without anisotropy.", "The Curie–Weiss temperature is much rougher than an ordering temperature, and can have the wrong sign where couplings compete.", "A coupling's neighbours are the number of such pairs that an atom of its first site has, on average.", "With the same couplings, quantum spins S would have mean-field and Curie–Weiss temperatures (S + 1)/S times as large as these classical ones.", "With a U the couplings and magnons may still be too strong. Classical spins order too low, which can hide that in the temperature.", "The remaining notes are on the crystal's structure and ground state.", "In our tests on oxides, the gap in r²SCAN with a U missed measured ones by 0.5 eV on average, and was about as often too wide as too narrow.", "r²SCAN+U can choose the wrong magnetic order, or give one to a crystal that really has none."], "values": {"neel_temperature_K": 18, "mean_field_temperature_K": 23, "curie_weiss_temperature_K": -26, "model_keeps_the_order": true, "magnon_bandwidth_meV": 4.2, "fastest_magnon_speed_km_per_s": 2.4, "mean_spins_with_what_they_induce_μB": {"Co": 3.0}, "chief_couplings": [{"pair": "Co–Co", "distance_Å": 3.35, "neighbours": 2, "spins": "opposed", "J_meV": 0.28}, {"pair": "Co–Co", "distance_Å": 4.93, "neighbours": 4, "spins": "parallel", "J_meV": -0.08}, {"pair": "Co–Co", "distance_Å": 5.81, "neighbours": 4, "spins": "opposed", "J_meV": -0.8}, {"pair": "Co–Co", "distance_Å": 5.96, "neighbours": 4, "spins": "opposed", "J_meV": -0.93}]}, "measured": ["The measured magnetic order is antiferromagnetic, at 4.2 K, by neutron diffraction (Ballestracci et al., Journal of Applied Physics, 1963).", "The measured Néel temperature is 12 K (quoted by Ballestracci et al., Journal of Applied Physics, 1963).", "A real order can be non-collinear, or repeat over a longer distance than any of the few arrangements that are calculated.", "Measured: Curie-Weiss temperature -24 K (β).", "Measured: Néel temperature 12 K (β)."], "structure": {"cell": {"a": 8.636, "b": 6.693, "c": 4.746}, "sites": [["Co", "4a", 0, 0, 0], ["S", "4c", 0.1792, 0.25, 0.4783], ["O", "4c", 0.1259, 0.25, 0.776], ["O", "4c", 0.3534, 0.25, 0.462], ["O", "8d", 0.126, 0.0665, 0.3409]], "relaxed_in": "r²SCAN+U (U = 2.3 eV on Co)", "starting_structure": "a measured one from the Crystallography Open Database"}, "ground_state": {"method": "r²SCAN+U", "program": "dft", "energy_above_hull_meV_per_atom": 0, "magnetic_order": "antiferromagnetic"}, "notes_on_the_results": {"notes": ["They are fitted to E = −Σ J e·e over pairs of unit vectors, so a positive J favours parallel spins. There are 7 couplings, out to 6.7 Å, which take in those of longer bonds. Of the couplings, 3 are too small to tell from none, and taken as none. The fit misses the energies by 0.01 meV per spin, where those energies span 6.4 meV per spin.", "All of one atom's couplings add up to: Co +6.04 meV. In such a sum each counts as positive where it favours this order. In the model, parallel spins lie 6.4 meV per spin above this order, with the structure held.", "In the model this order is stable against every small turn, so no spiral, canting or other order lies lower."]}, "run_times": {"this_property": ["r²SCAN+U single point, 4 runs (24 atoms, 36 k-points, spin-polarised): 31 to 57 s each on 4 vCPUs (AMD EPYC), summing to 2.9 min.", "r²SCAN+U single point, 11 runs (48 atoms, spin-polarised): from 36 s (24 k-points) to 85 s (3×3×3 k-mesh) on 16 vCPUs, summing to 9.8 min.", "UppASD, classical Heisenberg Monte Carlo temperature scan with the model's ground state and spin waves (4 spins and 28 couplings per cell, supercells of some thousands of spins): 22 s on 16 vCPUs (AMD EPYC).", "Together these used 2.9 vCPU-hours."]}}